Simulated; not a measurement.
{"formula": "Sr2CePuO6", "space_group": "P2_1/c", "property": "relaxed structure and formation energy", "method": {"name": "r²SCAN+U (U = 1 eV on Ce and 1 eV on Pu)", "program": "dft", "known_error": "On 18 oxides and halides of Np and Pu in our tests, each left out of the fit of its elements' energies, it missed measured formation enthalpies by 0.04 eV per atom on average, but, partly against estimated enthalpies, it put some halides 0.05 to 0.27 too low."}, "notes": ["A learned potential took the relaxation's first steps, and DFT finished it. No distortion of lower symmetry was looked for, except any that an order of spins or orbitals brings, so the crystal may be unstable against one.", "The values with spin–orbit coupling rest on a further run, with no atom moved and the spins started along c. All the others leave it out.", "The hull is built from a list of measured and predicted phases of these elements, in the same method. Most of those were relaxed by a learned potential and then loosely by DFT, which in a few left the potential's cell as it was.", "The energies of the metals with a U, and of O₂, F₂ and Cl₂, each have a shift that is fitted to measured formation enthalpies.", "The density takes Pu's mass number as 244.", "A label such as O1 counts that element's sites, in the structure's order.", "The formation energy is relative to fcc Sr (ferromagnetic in r²SCAN, unlike the real metal; the moments lower that metal by about 8 meV per Sr atom), Ce's fitted energy, Pu's fitted energy and O₂'s fitted energy.", "Our list of phases has no other structure of this formula, so none was compared.", "The moments on plutonium are the spins alone, without the orbital moment, which opposes the spin and is usually as large or larger. The real moments on plutonium, and their order, may be quite different, or they may vanish.", "Plutonium has no stable isotope, so this crystal is radioactive.", "The formation energy isn't corrected for spin–orbit coupling.", "In our tests on UO₂, CeO₂ and CeF₃, the gap in r²SCAN+U was about 1 to 3 eV too narrow (against the measured gaps in Chen and Kaltsoyannis, J. Phys. Chem. C 126, 11426, 2022; Lukens et al., Chemical Science, 2023; and Itoh et al., Journal of Luminescence, 2009).", "With spin–orbit coupling a gap in r²SCAN+U is usually too narrow, so it needn't be nearer the real one than the gap without.", "r²SCAN+U can choose the wrong magnetic order, or give one to a crystal that really has none."], "caution": "Some of these results are doubtful; see the notes after them.", "values": {"formation_energy_eV_per_atom": -3.436, "energy_above_hull_meV_per_atom": 26, "band_gap_eV": 1.64, "gap_is_direct": true, "least_direct_gap_eV": 1.64, "density_g_per_cm3": 6.87, "volume_Å3_per_atom": 15.85, "magnetic_order": "ferromagnetic", "kind_of_order_is_decided_in_this_method": false, "net_moment_μB_per_formula_unit": 4.0, "band_gap_with_spin_orbit_eV": 1.41, "dimensions_of_bonding": 3, "is_polar": false, "nearest_neighbours_Å": {"Pu–O": 2.23, "Ce–O": 2.24, "Sr–O": 2.5}, "neighbours": {"Sr": "8 O at 2.50 to 3.14 Å [1 more O at 3.61 Å]", "Ce": "6 O (2 at 2.24, 2 at 2.26 and 2 at 2.27 Å) [CeO₆ octahedron]", "Pu": "6 O (2 at 2.23, 2 at 2.24 and 2 at 2.25 Å) [PuO₆ octahedron, angles 86 to 94°]", "O1": "1 Pu at 2.25 Å, 1 Ce at 2.26 Å and 2 Sr at 2.50 and 2.60 Å", "O2": "1 Pu at 2.23 Å, 1 Ce at 2.27 Å and 3 Sr (1 at 2.54, 1 at 2.79 and 1 at 3.14 Å)", "O3": "1 Pu at 2.24 Å, 1 Ce at 2.24 Å and 3 Sr (1 at 2.52, 1 at 2.89 and 1 at 3.02 Å)"}, "shortest_distances_of_other_pairs_Å": {"Sr–Pu": 3.5, "Sr–Ce": 3.54}, "lowest_mixture_of_other_formulas": [{"formula": "Sr2CeO4", "space_group": "Pbam", "share_of_atoms": 0.7, "formation_energy_eV_per_atom": -3.398, "structure_is_from": "the Materials Project"}, {"formula": "PuO2", "space_group": "Fm-3m", "share_of_atoms": 0.3, "formation_energy_eV_per_atom": -3.613, "structure_is_from": "the Materials Project"}], "energy_above_that_mixture_meV_per_atom": 26}, "structure": {"cell": {"a": 5.992, "b": 6.171, "c": 10.442, "beta": 124.81}, "sites": [["Sr", "4e", 0.2658, 0.0478, 0.7531], ["Ce", "2a", 0, 0, 0], ["Pu", "2d", 0.5, 0, 0.5], ["O", "4e", 0.1447, 0.0474, 0.2511], ["O", "4e", 0.2659, 0.7032, 0.0609], ["O", "4e", 0.3558, 0.201, 0.0534]], "relaxed_in": "r²SCAN+U (U = 1 eV on Ce and 1 eV on Pu)", "before_relaxation": {"source": "a calculated one from the Alexandria database", "space_group": "P2_1/c", "cell": {"a": 6.026, "b": 6.171, "c": 10.507, "beta": 124.94}, "sites": [["Sr", "4e", 0.2618, 0.0449, 0.7492], ["Ce", "2a", 0, 0, 0], ["Pu", "2d", 0.5, 0, 0.5], ["O", "4e", 0.1506, 0.0415, 0.2541], ["O", "4e", 0.2616, 0.7006, 0.0544], ["O", "4e", 0.3577, 0.2075, 0.0573]]}}, "notes_on_the_results": {"notes": ["The lowest orders that were compared lie within 1 meV per magnetic atom of each other, so in this method the crystal would order only below about 10 K, if at all, unless other pairs of spins couple more strongly.", "Through its 8 O, Sr shares faces with 1 Ce and 1 Pu, edges with 4 Sr, 2 Ce and 2 Pu, and corners with 6 Sr, 1 Ce and 1 Pu. Through its 6 O, Ce shares faces with 2 Sr, edges with 4 Sr, and corners with 2 Sr and 6 Pu. Through its 6 O, Pu shares faces with 2 Sr, edges with 4 Sr, and corners with 2 Sr and 6 Ce.", "The magnetic order is undecided, since the lowest states are too close to rank with confidence.", "Occupations of the f shells' natural orbitals, out of 1 for each spin, with U = 1 eV on Ce and 1 eV on Pu: Ce, majority 0.13, 0.11 × 2, 0.04 × 3, 0.00 and minority 0.11, 0.10 × 2, 0.04 × 2, 0.03, 0.00; Pu, majority 0.99 × 3, 0.98, 0.17, 0.16, 0.11 and minority 0.13, 0.12, 0.11, 0.05, 0.04 × 2, 0.00. These 5f orbitals are found without spin–orbit coupling, which would mix them, so the real states are combinations of them.", "The electrons with a U may settle in several states, and this is the lowest that a search found in this cell.", "The band gap is direct, at the zone-boundary point k = (0.5, 0.5, −0.5). Both edges of the gap belong to the majority spin. The conduction bands are as low at the zone-boundary point k = (0.5, 0, 0), to within 0.01 eV. Here k is in the reciprocal axes of the conventional cell."]}, "run_times": {"relaxation_and_ground_state": ["The learned potential PET-OMat, first guess at the structure, which DFT may not use (20 atoms): 9 s on 4 vCPUs (AMD EPYC).", "r²SCAN+U single point, 8 runs (20 atoms, spin-polarised): from 89 s (24 k-points, light settings) to 6.4 min (36 k-points) on 4 vCPUs (Intel Xeon), summing to 19 min.", "r²SCAN+U single point, 11 runs (spin-polarised): from 41 s (40 atoms, 18 k-points, light settings) to 5.8 min (40 atoms, 70 k-points) on 16 vCPUs, summing to 25 min.", "r²SCAN+U search for the lowest filling of the orbitals, 2 runs (20 atoms, 8 k-points, spin-polarised, light settings): 94 s to 5.0 min each on 4 vCPUs (Intel Xeon).", "r²SCAN+U relaxation (20 atoms, 36 k-points, spin-polarised, 7 steps): 2.9 min on 16 vCPUs (Intel Xeon).", "r²SCAN+U single point with band energies, 4 runs (20 atoms, spin-polarised): from 38 s (24 k-points, bands at 17 k-points) to 1.9 min (140 k-points, bands at 35 k-points) on 16 vCPUs, summing to 5.0 min.", "r²SCAN+U+SOC single point with band energies, 2 runs (20 atoms, 24 k-points): 10 min (bands at 17 k-points) and 25 min (with a search for the band edges over many further k-points) on 16 vCPUs (Intel Xeon).", "Together these used 20 vCPU-hours."]}}